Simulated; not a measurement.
{"formula": "K3GdGe3O8(OH)2", "space_group": "Pnma", "property": "Bader charges", "method": {"name": "r²SCAN, with Bader's analysis of the density", "program": "our DFT code", "known_error": "In our tests on over 100 crystals, our DFT code's and VASP's mean charges of an element differed by 0.01 e in the median, and by about 0.3 e at most, in perchlorates, where our DFT code's match a calculation with all the electrons."}, "notes": ["A Bader charge is not an oxidation state: in a salt it's usually smaller, and in an alloy it also counts how the atoms share the space.", "Our own script averages the atoms' charges, and gives any maximum of the density on a bond between two like atoms of a non-metal or metalloid to those atoms.", "The remaining notes are on the crystal's structure and ground state.", "The gap in r²SCAN is typically 20 to 30% too narrow, by our tests.", "r²SCAN can choose the wrong magnetic order, or give one to a crystal that really has none."], "caution": "The crystal's structure or ground state is in some doubt; see the notes after the results.", "structure": {"cell": {"a": 13.74, "b": 13.639, "c": 6.081}, "sites": [["K", "4c", 0.1292, 0.25, 0.078], ["K", "8d", 0.132, 0.0188, 0.4141], ["Gd", "4c", 0.4573, 0.25, 0.9166], ["Ge", "4c", 0.2449, 0.25, 0.5865], ["Ge", "8d", 0.0993, 0.5981, 0.9124], ["O", "4c", 0.1203, 0.25, 0.5727], ["O", "4c", 0.2954, 0.25, 0.8443], ["O", "8d", 0.0323, 0.6289, 0.1443], ["O", "8d", 0.0403, 0.6251, 0.6696], ["O", "8d", 0.1314, 0.0295, 0.917], ["O", "8d", 0.2189, 0.6472, 0.9226], ["H", "8d", 0.0715, 0.0688, 0.8851]], "relaxed_in": "r²SCAN", "starting_structure": "a measured one from the Crystallography Open Database"}, "values": {"mean_charges_e": {"K": 0.88, "Gd": 2.24, "Ge": 2.43, "O": -1.34, "H": 0.62}, "mean_basin_volumes_Å3": {"K": 20.8, "Gd": 14.8, "Ge": 8.1, "O": 18.0, "H": 1.5}}, "ground_state": {"method": "r²SCAN", "program": "our DFT code", "energy_above_hull_meV_per_atom": 0, "magnetic_order": "ferromagnetic", "kind_of_order_is_decided_in_this_method": false}, "notes_on_the_results": {"notes": ["The remaining notes are on the crystal's structure and ground state.", "The magnetic order is undecided, since the lowest states are too close to rank with confidence."]}, "run_times": {"this_property": ["Our DFT code, r²SCAN single point with Bader charges (76 atoms, 32 k-points, spin-polarised): 2.9 min on 16 vCPUs (AMD EPYC)."]}}